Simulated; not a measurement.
{"formula": "Ta6NiGa2", "space_group": "P-62m", "property": "relaxed structure and formation energy", "method": {"name": "r²SCAN", "program": "dft", "known_error": "On alloys and other crystals with few anions or none in our tests, it missed measured formation enthalpies by 0.05 eV per atom and volumes by 1.5% on average. Its competing phases and elements may have used any of our builds. Put on one zero, their energies agreed within 0.13 meV per atom in nine of ten, but about one magnetic run in fifty ended in another state."}, "notes": ["A learned potential took the relaxation's first steps, and DFT finished it. No distortion of lower symmetry was looked for, except any that an order of spins or orbitals brings, so the crystal may be unstable against one.", "The values with spin–orbit coupling rest on a further run, with no atom moved. All the others leave it out.", "The hull is built from a list of measured and predicted phases of these elements, in the same method. Most of those were relaxed by a learned potential and then loosely by DFT, which in a few left the potential's cell as it was.", "In our tests the cohesive energies of 22 transition metals missed by 0.4 eV per atom on average, and a compound carries its elements' errors in proportion.", "The states at the Fermi level are averaged over about 0.1 eV.", "A label such as Ta1 counts that element's sites, in the structure's order.", "The formation energy is relative to bcc Ta, ferromagnetic fcc Ni and α-Ga.", "Our list of phases has no other structure of this formula, so none was compared."], "structure": {"cell": {"a": 7.081, "c": 3.422}, "sites": [["Ta", "3f", 0.4054, 0, 0], ["Ta", "3g", 0.7479, 0, 0.5], ["Ni", "1a", 0, 0, 0], ["Ga", "2d", "1/3", "2/3", 0.5]], "relaxed_in": "r²SCAN", "before_relaxation": {"source": "a calculated one from the Alexandria database", "space_group": "P-62m", "cell": {"a": 7.128, "c": 3.446}, "sites": [["Ta", "3f", 0.4035, 0, 0], ["Ta", "3g", 0.7473, 0, 0.5], ["Ni", "1a", 0, 0, 0], ["Ga", "2d", "1/3", "2/3", 0.5]]}}, "values": {"formation_energy_eV_per_atom": -0.26, "energy_above_hull_meV_per_atom": 34, "cohesive_energy_eV_per_atom": 6.71, "band_gap_eV": 0.0, "states_at_fermi_level_per_eV_per_atom": 0.5, "unenhanced_sommerfeld_coefficient_mJ_per_K2_per_mol_of_atoms": 1.18, "density_g_per_cm3": 14.35, "volume_Å3_per_atom": 16.51, "magnetic_order": "none", "formation_energy_with_spin_orbit_eV_per_atom": -0.267, "band_gap_with_spin_orbit_eV": 0.0, "states_at_fermi_level_with_spin_orbit_per_eV_per_atom": 0.51, "dimensions_of_bonding": 3, "is_polar": false, "nearest_neighbours_Å": {"Ta–Ni": 2.47, "Ta–Ga": 2.69}, "neighbours": {"Ta1": "4 Ga at 2.75 Å, 1 Ni at 2.87 Å and 8 Ta (2 at 2.97, 4 at 3.04 and 2 at 3.42 Å)", "Ta2": "2 Ni at 2.47 Å, 2 Ga at 2.69 Å and 10 Ta at 2.97 to 3.42 Å", "Ni": "9 Ta (6 at 2.47 and 3 at 2.87 Å)", "Ga": "9 Ta (3 at 2.69 and 6 at 2.75 Å)"}, "shortest_distances_of_other_pairs_Å": {"Ni–Ni": 3.42, "Ga–Ga": 3.42}, "lowest_mixture_of_other_formulas": [{"formula": "Ta4NiGa", "space_group": "P4/mcc", "share_of_atoms": 0.667, "formation_energy_eV_per_atom": -0.286, "structure_is_from": "Alexandria"}, {"formula": "Ta2Ga", "space_group": "I4/mcm", "share_of_atoms": 0.333, "formation_energy_eV_per_atom": -0.308, "structure_is_from": "OQMD"}], "energy_above_that_mixture_meV_per_atom": 34}, "notes_on_the_results": {"notes": ["The relaxed crystal is itself among the listed phases, one from Alexandria.", "No lower state came from starting with parallel or opposed spins."]}, "run_times": {"relaxation_and_ground_state": ["The learned potential PET-OMat, first guess at the structure, which DFT may not use (9 atoms): 10 s on 4 vCPUs (AMD EPYC).", "r²SCAN single point, 8 runs: from 11 s (9 atoms, 250 k-points, light settings) to 37 s (18 atoms, 5×5×5 k-mesh, spin-polarised, light settings) on 4 vCPUs (AMD EPYC), summing to 2.5 min.", "r²SCAN single point, 2 runs (18 atoms, 180 k-points, spin-polarised, light settings): 25 to 27 s each on 16 vCPUs (AMD EPYC).", "r²SCAN relaxation (9 atoms, 297 k-points, 6 steps): 22 s on 4 vCPUs (AMD EPYC).", "r²SCAN single point with band energies (9 atoms, 432 k-points, bands at 158 k-points): 14 s on 16 vCPUs (AMD EPYC).", "r²SCAN single point with density of states (9 atoms, 144 k-points, 1,152-point k-mesh for the density of states): 18 s on 4 vCPUs (AMD EPYC).", "r²SCAN+SOC single point with density of states (9 atoms, 144 k-points, 1,152-point k-mesh for the density of states): 24 s on 16 vCPUs (AMD EPYC).", "Together these used 37 vCPU-minutes."]}}